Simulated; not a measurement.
{"material": "IrSn on ZnTe(110)", "family": "metallic compounds on III–V and II–VI semiconductors", "design": {"semiconductor": "ZnTe", "face": "(110)", "contact": "IrSn"}, "name": "IrSn on ZnTe(110)", "semiconductor": "ZnTe", "semiconductor_face": "(110)", "contact": "IrSn", "contact_structure": "relaxed from COD 1522618", "contact_space_group": "P6_3/mmc", "spin": "none, so any magnetic order is left out", "terminating_element": null, "segregated_element": null, "method": "Periodic cells of alternating semiconductor and contact, each with two interfaces and its own orientation of the contact, which takes the strain. The learned potential PET-MAD chose each cell's endings and arrangement. Our DFT code then relaxed all but the semiconductor's middle in r²SCAN (PAW, 480 eV). A barrier joins r²SCAN's Fermi level to the bulk's HSE06 band edges through the electrostatic potential in that middle, with spin–orbit coupling in the valence edge. It and the interface energy are means of the cell's two interfaces. The interface energy is against the bulk semiconductor and the strained contact, whose strain energy is the learned potential's, at the chemical potentials given, which are in the middle of any range that is left free, and against the pure element for any added atoms. That with no reservoir has each cell at the potentials that favour it least, of those that the two crystals allow. A relaxation has settled once its forces are under 0.12 eV/Å and the next step promises under 0.03 eV, or once they are under 0.35 eV/Å and two steps have gained under 0.03 eV.", "check_against_measurements": {"summary": "This method failed its comparison with measurements on such contacts. Against 47 published barriers of cleanly laid contacts on III–V crystals, nearly all pure metals and two on an antimony-covered face, it was 0.30 eV off (root mean square), and 0.19 eV too low on average. The difference between two contacts on one crystal was 0.22 eV off, which is worse than the 0.17 eV of predicting none, though the difference between two semiconductors under one metal did beat that. These compounds, the ordered alloys and interface energies are unchecked. So these values are this method's, and aren't known to be a real contact's.", "properties": {}}, "notes": ["with one cell, the barrier is that of the arrangement found, and another search could give a different one", "every interface is clean and at 0 K; the search lets the outer 3 to 4 Å of each crystal mix, which for a reactive metal can take up most or all of the contact, as that may be only 11 Å thick", "the search is short and can miss the lowest arrangement, and the barriers have no image lowering or band bending", "the k-mesh is shifted to leave out the zone's centre, so states at a band's very edge aren't sampled; a negative barrier means that the Fermi level lies in the band, and its size is rough", "VASP supplied the band edges' small steps from the k-mesh to the true extrema, and the spin–orbit shift", "the comparison with measurements above has no II–VI crystal; in a separate one, electron barriers on ZnS, ZnTe and CdTe were nearly 0.4 eV too low"], "electron_barrier_eV": 1.23, "hole_barrier_eV": 0.73, "hse06_band_gap_eV": 1.96, "interface_energy_J_per_m2": 0.77, "interface_energy_with_no_reservoir_J_per_m2": 1.02, "values_are": "means over the cells", "cells_without_a_result": 0, "barrier_standard_error_eV": 0.14, "barrier_standard_error_is": "from the 0.14 eV by which such a contact's cells usually scatter", "chemical_potentials_against_the_elements_eV": {"Zn": -0.57, "Te": -0.57, "Ir": -0.32, "Sn": -0.32}, "cells": [{"contact_face": "(10-10)", "contact_strains_percent": [-6.0, -6.1], "area_angstrom2": 79.3, "formula": "Ir24Sn30Te36Zn35", "electron_barrier_eV": 1.23, "hole_barrier_eV": 0.73, "interface_energy_J_per_m2": 0.77, "rough_electron_barriers_at_the_semiconductors_upper_and_lower_faces_from_the_field_in_its_middle_eV": [1.32, 1.15], "k_mesh": [4, 4, 1], "largest_force_eV_per_angstrom": 0.083, "relaxation_settled": true, "thickest_mixed_layer_angstrom": 0.0, "contact_atoms": 54, "contact_atoms_over_3.6_angstrom_from_the_semiconductors": 41, "structure_from_the_learned_potential": {"lattice_angstrom": [[4.324, 6.115, 0.0], [-8.647, 6.115, 0.0], [-4.187, -2.05, 40.095]], "species": ["Ir", "Ir", "Ir", "Ir", "Ir", "Ir", "Ir", "Ir", "Sn", "Sn", "Sn", "Sn", "Sn", "Sn", "Sn", "Te", "Zn", "Te", "Te", "Zn", "Zn", "Zn", "Te", "Zn", "Te", "Te", "Zn", "Te", "Te", "Zn", "Zn", "Zn", "Te", "Te", "Te", "Te", "Zn", "Zn", "Zn", "Te", "Te", "Te", "Zn", "Zn", "Zn", "Te", "Te", "Te", "Zn", "Zn", "Zn", "Te", "Te", "Te", "Zn", "Zn", "Zn", "Te", "Te", "Te", "Zn", "Zn", "Zn", "Te", "Te", "Te", "Zn", "Zn", "Zn", "Te", "Te", "Zn", "Zn", "Te", "Zn", "Zn", "Zn", "Te", "Zn", "Te", "Te", "Te", "Te", "Zn", "Zn", "Te", "Sn", "Sn", "Sn", "Sn", "Sn", "Sn", "Ir", "Sn", "Ir", "Ir", "Ir", "Ir", "Ir", "Ir", "Ir", "Sn", "Sn", "Sn", "Sn", "Sn", "Sn", "Sn", "Sn", "Ir", "Ir", "Ir", "Ir", "Ir", "Ir", "Ir", "Ir", "Sn", "Sn", "Sn", "Sn", "Sn", "Sn", "Sn", "Sn"], "cartesian_positions_angstrom": [[-6.986, 7.152, -17.452], [-1.387, 5.995, -16.652], [1.289, 7.328, -16.443], [-0.785, 8.99, -16.439], [-3.33, 9.75, -15.65], [2.782, 5.166, -15.563], [-4.271, 6.837, -16.24], [0.268, 3.456, -16.094], [-2.646, 3.858, -16.071], [-5.958, 8.644, -15.514], [-2.284, 7.55, -14.643], [-0.887, 1.501, -14.76], [0.343, 5.548, -14.46], [-5.422, 4.948, -14.668], [-4.216, 10.907, -13.567], [-6.447, 7.854, -12.057], [0.088, 6.148, -11.913], [-2.109, 1.678, -11.896], [-2.293, 7.356, -11.785], [-4.652, 5.901, -12.139], [0.083, 0.262, -11.494], [-2.204, 9.139, -9.704], [0.068, 4.625, -9.754], [-6.444, 9.176, -9.761], [-4.3, 10.722, -9.569], [-4.399, 4.551, -9.82], [-2.138, 3.174, -9.721], [-2.178, 7.591, -7.573], [-6.47, 7.662, -7.585], [0.029, 6.119, -7.561], [-4.358, 6.066, -7.602], [-8.644, 6.183, -7.472], [2.162, 7.692, -7.592], [-4.324, 4.586, -5.405], [-4.324, 10.701, -5.405], [0.0, 4.586, -5.405], [-2.162, 9.172, -5.405], [-6.486, 9.172, -5.405], [-2.162, 3.057, -5.405], [-2.162, 7.643, -3.243], [-6.486, 7.643, -3.243], [-2.162, 1.529, -3.243], [-4.324, 6.115, -3.243], [-8.647, 6.115, -3.243], [0.0, 6.115, -3.243], [-4.324, 4.586, -1.081], [-4.324, 10.701, -1.081], [0.0, 4.586, -1.081], [-2.162, 9.172, -1.081], [-6.486, 9.172, -1.081], [-2.162, 3.057, -1.081], [-2.162, 7.643, 1.081], [-6.486, 7.643, 1.081], [-2.162, 1.529, 1.081], [-4.324, 6.115, 1.081], [-8.647, 6.115, 1.081], [0.0, 6.115, 1.081], [-4.324, 4.586, 3.243], [-4.324, 10.701, 3.243], [0.0, 4.586, 3.243], [-2.162, 9.172, 3.243], [-6.486, 9.172, 3.243], [-2.162, 3.057, 3.243], [-2.162, 7.643, 5.405], [-6.486, 7.643, 5.405], [-2.162, 1.529, 5.405], [-4.324, 6.115, 5.405], [-8.647, 6.115, 5.405], [0.0, 6.115, 5.405], [0.01, 4.608, 7.566], [-4.341, 4.537, 7.547], [-2.135, 3.072, 7.546], [-2.2, 9.153, 7.568], [-4.31, 10.716, 7.592], [-6.464, 9.169, 7.574], [-0.02, 6.226, 9.656], [-4.447, 6.135, 9.632], [-2.084, 1.49, 9.667], [-8.499, 6.176, 9.712], [-2.273, 7.618, 9.752], [-6.45, 7.801, 9.824], [-4.34, 4.171, 11.608], [0.094, 4.687, 11.775], [-1.939, 2.945, 11.835], [-2.502, 9.059, 11.972], [-4.085, 11.199, 12.191], [-6.377, 7.236, 13.172], [-0.54, 6.214, 14.125], [-1.283, 2.05, 14.269], [-3.249, 8.077, 14.383], [2.182, 4.3, 14.48], [-4.324, 4.269, 14.43], [1.159, 1.914, 15.506], [-3.336, 11.466, 15.545], [-5.241, 6.495, 15.548], [-2.535, 5.764, 15.793], [-0.878, 8.239, 15.889], [1.44, 6.562, 15.871], [-0.309, 4.185, 15.853], [-4.738, 9.43, 16.419], [-2.742, 3.077, 16.386], [-2.868, 7.715, 17.519], [1.69, 4.519, 17.557], [-4.933, 4.471, 17.366], [-0.779, 1.526, 17.311], [-6.117, 7.592, 17.933], [-1.621, 4.724, 18.153], [-3.964, 10.641, 18.761], [0.35, 7.594, 18.407], [-5.894, 5.463, 19.623], [-1.118, 2.899, 20.228], [-4.27, 8.297, 19.764], [0.425, 5.232, 19.739], [-3.611, 3.798, 19.663], [0.473, 0.865, 19.537], [-1.85, 6.82, 19.852], [1.728, 3.068, 20.16], [-3.931, 6.062, 21.289], [0.254, 2.991, 22.418], [-1.757, 9.227, 20.868], [2.548, 6.453, 20.624], [-7.056, 6.139, 22.021], [-2.999, 3.06, 22.163], [-5.103, 9.178, 22.124], [-0.707, 5.999, 22.113]]}, "structure_relaxed_in_r2scan": {"lattice_angstrom": [[4.324, 6.115, 0.0], [-8.647, 6.115, 0.0], [-4.196, -2.096, 40.083]], "species": ["Ir", "Ir", "Ir", "Ir", "Ir", "Ir", "Ir", "Ir", "Sn", "Sn", "Sn", "Sn", "Sn", "Sn", "Sn", "Te", "Zn", "Te", "Te", "Zn", "Zn", "Zn", "Te", "Zn", "Te", "Te", "Zn", "Te", "Te", "Zn", "Zn", "Zn", "Te", "Te", "Te", "Te", "Zn", "Zn", "Zn", "Te", "Te", "Te", "Zn", "Zn", "Zn", "Te", "Te", "Te", "Zn", "Zn", "Zn", "Te", "Te", "Te", "Zn", "Zn", "Zn", "Te", "Te", "Te", "Zn", "Zn", "Zn", "Te", "Te", "Te", "Zn", "Zn", "Zn", "Te", "Te", "Zn", "Zn", "Te", "Zn", "Zn", "Zn", "Te", "Zn", "Te", "Te", "Te", "Te", "Zn", "Zn", "Te", "Sn", "Sn", "Sn", "Sn", "Sn", "Sn", "Ir", "Sn", "Ir", "Ir", "Ir", "Ir", "Ir", "Ir", "Ir", "Sn", "Sn", "Sn", "Sn", "Sn", "Sn", "Sn", "Sn", "Ir", "Ir", "Ir", "Ir", "Ir", "Ir", "Ir", "Ir", "Sn", "Sn", "Sn", "Sn", "Sn", "Sn", "Sn", "Sn"], "cartesian_positions_angstrom": [[-6.958, 7.241, -17.427], [-1.391, 5.96, -16.621], [1.29, 7.325, -16.437], [-0.782, 8.985, -16.442], [-3.331, 9.713, -15.631], [2.767, 5.165, -15.551], [-4.324, 6.857, -16.208], [0.335, 3.432, -16.115], [-2.632, 3.83, -15.979], [-5.963, 8.64, -15.348], [-2.28, 7.526, -14.665], [-0.875, 1.497, -14.808], [0.328, 5.491, -14.468], [-5.408, 4.931, -14.659], [-4.211, 10.935, -13.58], [-6.459, 7.841, -12.045], [0.115, 6.154, -11.92], [-2.112, 1.698, -11.903], [-2.293, 7.343, -11.805], [-4.667, 5.869, -12.128], [0.044, 0.266, -11.461], [-2.198, 9.126, -9.722], [0.064, 4.628, -9.756], [-6.45, 9.188, -9.76], [-4.297, 10.714, -9.562], [-4.396, 4.542, -9.812], [-2.134, 3.164, -9.729], [-2.18, 7.592, -7.575], [-6.471, 7.663, -7.584], [0.027, 6.119, -7.574], [-4.36, 6.066, -7.612], [-8.647, 6.186, -7.475], [2.16, 7.696, -7.586], [-4.324, 4.586, -5.405], [-4.324, 10.701, -5.405], [0.0, 4.586, -5.405], [-2.162, 9.172, -5.405], [-6.486, 9.172, -5.405], [-2.162, 3.057, -5.405], [-2.162, 7.643, -3.243], [-6.486, 7.643, -3.243], [-2.162, 1.529, -3.243], [-4.324, 6.115, -3.243], [-8.647, 6.115, -3.243], [0.0, 6.115, -3.243], [-4.324, 4.586, -1.081], [-4.324, 10.701, -1.081], [0.0, 4.586, -1.081], [-2.162, 9.172, -1.081], [-6.486, 9.172, -1.081], [-2.162, 3.057, -1.081], [-2.162, 7.643, 1.081], [-6.486, 7.643, 1.081], [-2.162, 1.529, 1.081], [-4.324, 6.115, 1.081], [-8.647, 6.115, 1.081], [0.0, 6.115, 1.081], [-4.324, 4.586, 3.243], [-4.324, 10.701, 3.243], [0.0, 4.586, 3.243], [-2.162, 9.172, 3.243], [-6.486, 9.172, 3.243], [-2.162, 3.057, 3.243], [-2.162, 7.643, 5.405], [-6.486, 7.643, 5.405], [-2.162, 1.529, 5.405], [-4.324, 6.115, 5.405], [-8.647, 6.115, 5.405], [0.0, 6.115, 5.405], [0.009, 4.608, 7.552], [-4.343, 4.541, 7.56], [-2.135, 3.07, 7.56], [-2.207, 9.156, 7.575], [-4.31, 10.727, 7.587], [-6.46, 9.169, 7.571], [-0.044, 6.236, 9.639], [-4.45, 6.14, 9.645], [-2.089, 1.482, 9.663], [-8.484, 6.203, 9.701], [-2.287, 7.634, 9.755], [-6.439, 7.813, 9.804], [-4.339, 4.144, 11.664], [0.079, 4.686, 11.735], [-1.932, 2.952, 11.822], [-2.532, 9.065, 11.992], [-4.016, 11.271, 12.216], [-6.305, 7.263, 13.21], [-0.563, 6.199, 14.076], [-1.287, 2.062, 14.28], [-3.237, 8.09, 14.421], [2.142, 4.313, 14.452], [-4.311, 4.259, 14.479], [1.154, 1.922, 15.508], [-3.331, 11.476, 15.457], [-5.221, 6.477, 15.59], [-2.529, 5.756, 15.768], [-0.892, 8.228, 15.9], [1.392, 6.585, 15.801], [-0.333, 4.178, 15.83], [-4.765, 9.45, 16.347], [-2.757, 3.078, 16.468], [-2.918, 7.721, 17.507], [1.712, 4.542, 17.478], [-4.99, 4.45, 17.402], [-0.78, 1.496, 17.282], [-6.125, 7.616, 17.926], [-1.584, 4.734, 18.145], [-4.009, 10.595, 18.746], [0.36, 7.606, 18.456], [-5.948, 5.465, 19.634], [-1.068, 2.923, 20.269], [-4.256, 8.251, 19.799], [0.468, 5.188, 19.684], [-3.602, 3.84, 19.675], [0.461, 0.839, 19.505], [-1.857, 6.788, 19.831], [1.738, 3.0, 20.2], [-3.947, 6.018, 21.286], [0.287, 3.013, 22.486], [-1.788, 9.226, 20.866], [2.541, 6.472, 20.61], [-7.078, 6.087, 22.048], [-2.992, 3.04, 22.157], [-5.108, 9.148, 22.141], [-0.711, 6.002, 22.071]]}}], "notes_on_the_results": {"notes": ["the search could add or remove atoms at the chemical potentials given, as if from a reservoir, and the interface energy includes what that gained; had the two crystals been their only source, with pure elements left over, the same cells would give 1.02 J/m², or less if those elements reacted in turn", "the calculated gap is 0.2 to 0.4 eV narrower than the measured one"]}, "run_times": ["structure search with the learned potential PET-MAD (125 atoms): 729 s on 16 vCPUs (AMD EPYC).", "r²SCAN relaxation in our DFT code (125 atoms): 226 s on 16 vCPUs (AMD EPYC).", "r²SCAN single point in our DFT code (125 atoms): 834 s on 60 vCPUs (Intel Xeon)."]}